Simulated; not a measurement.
{"title": "HF replacing H on (*Ge)₂(*GeH)GeH, with H₂O as the proton's relay, on Ge(100)-(2×1), with one H on each dimer atom", "sort": "exchange of an end group", "process": "chemical etching, by neutral molecules or atoms in a vacuum, with no ions, light or solvent", "equation": "(*Ge)₂(*GeH)GeH + HF(g) + H₂O(g) → (*Ge)₂(*GeH)GeF + H₂(g) + H₂O(g)", "notation": "A star marks an atom that is bound to the rest of the solid, a dot a dangling bond, and (g) one molecule or atom in the gas.", "surface": "Ge(100)-(2×1), with one H on each dimer atom.", "molecules": ["HF, hydrogen fluoride", "H₂O, water"], "series": [{"series": "A molecule breaks one of a surface atom's bonds (the proton's relay: H₂O; the surface: Ge(100)-(2×1), with one H on each dimer atom; the site: 1; the bond: to H; the atom's end groups: H; the atom's bonds to the solid: 3)", "what_changes": "the etchant", "here": "HF"}, {"series": "A molecule breaks one of a surface atom's bonds (the etchant: HF; the surface: Ge(100)-(2×1), with one H on each dimer atom; the site: 1; the bond: to H; the atom's end groups: H; the atom's bonds to the solid: 3)", "what_changes": "the proton's relay", "here": "H₂O"}, {"series": "A molecule breaks one of a surface atom's bonds (the etchant: HF; the proton's relay: H₂O; the atom's end groups: H; the atom's bonds to the solid: 3; the kind of bond: an end group's)", "what_changes": "the surface and its site", "here": "Ge(100)-(2×1), with one H on each dimer atom; site 1; (*Ge)₂(*GeH)GeH; bond to H"}], "method": {"slab": "The slab was cut from the bulk crystal, with 7 atomic layers and an H-capped back. The lowest 2 layers and their H are held. For this record DFT relaxed all but the 32 held atoms of the slab's 80 (Ge₅₆H₂₄), in a periodic cell of 11.31 by 11.31 Å at 90° (1.28 nm²) that is 25 Å high. The cell's sides and the held atoms' places were set beforehand, with our DFT code, another plane-wave PAW code.", "dft": "Plane-wave PAW DFT in VASP 6.6.1, with a cutoff of 500 eV, a 2×2 mesh of k-points shifted from Γ by 0.5 and 0.5 of a step, Gaussian smearing of 0.01 eV and a dipole correction. Each gas is one molecule in a box, at the same cutoff. The PAW datasets are VASP's F_GW_new, Ge_GW, Ge_d, H_GW and O_GW_new, whose projectors are applied in real space on slabs. Of an element's two, the one with the d shell as valence is for its atoms in the bonds that the search named, those that leave, those bound to N, O or F before the step, and a gas's. Structures were converged on r²SCAN+rVV10's own forces, to 0.03 eV/Å unless a doubt says otherwise, by our optimiser, in which a learned potential only chooses the next point. Each energy is then a single point from a fresh start, with its total moment held at a whole number. Where a closed shell on a slab had orbitals that polarise easily, or a narrow gap, a start with opposed moments was tried too, and a triplet if that won, if the gap was narrow or, in r²SCAN+rVV10, if one atom had filled and empty levels close together. A molecule with a small gap was tried at other total moments. Other methods began from r²SCAN+rVV10's moments, and on a slab kept an open shell's total. The lowest state is given, and that search can miss a lower one. The values in HSE06-D3(BJ), rev-vdW-DF2 and RPBE are such single points on r²SCAN+rVV10's structures, and not those methods' own minima or saddles. RPBE has no dispersion term, so can put a state that dispersion binds, as it does a large adsorbed molecule, far too high. Short launches in RPBE start each run, seed its spins, and print the charges of r²SCAN+rVV10's orbitals, which they then hold still. Their energies and forces, of which VASP can warn, aren't used. HSE06's exact exchange is on VASP's coarser grid (PRECFOCK = Fast), which by an estimate puts about 1% of such cases off by 0.02 to 0.05 eV, or over 10% of a small value.", "search": "Paths were searched with the potential PET-MAD (PET-MAD-S 1.6, learned from r²SCAN without spin), with D3(BJ) added. From 1 choice of reacting atoms it relaxed 179 poses with the bonds half made, tried to climb from 26 of them to saddles, and drove the bonds from 16 other starts, and found 42 paths, repeats included. 5 of the lowest paths were then tried in DFT. The record gives one that runs downhill from the gas if there is one, and otherwise the lowest, preferring those without side reactions. Each saddle has a negative curvature in DFT, and was followed down on both sides. A lower path, or another reaction altogether, may exist. Any barrier between the gas and the path's start wasn't searched for in DFT. Beside those counts, a second search from 40 new starts, with another learned potential, offered DFT two further paths. The lowest product was also sought by a second search, from new starts.", "clusters": "A value “on a cluster” is the slab's in HSE06-D3(BJ), plus the named method's less HSE06-D3(BJ)'s on H13FGe4O, which is cut from each structure around the reacting atoms, with H on its 8 cut bonds. A gas is its own cluster. Those runs are PySCF's, all-electron and scalar-relativistic (X2C), with density fitting and no counterpoise correction. The functionals are in x2c-TZVPPall with added diffuse functions, and the VV10 and rVV10 terms are evaluated on densities that were converged without them. CCSD(T) is on restricted Hartree–Fock orbitals in x2c-TZVPPall, with a frozen core, and without the empty natural orbitals that MP2 and HSE06 hardly fill. MP2 adds those orbitals and the step to x2c-QZVPPall with diffuse functions, without extrapolating. Whatever the cluster leaves out, such as most of a molecule's binding by dispersion, stays the hybrid's. As a test of the cut, the change from r²SCAN+rVV10 to HSE06-D3(BJ) in the barrier differs by 0.00 eV between cluster and slab, or 0% of that value. In six steps of deposition, ωB97M-V's values on a cluster lay a mean 0.07 eV (6%) from its values on the whole slab in our DFT code, mostly binding more, and 0.19 eV (25%) for one adsorption.", "zero_point_terms": "They are harmonic, from the vibrations of 11 atoms at and around the reacting bonds, with all the others held. DFT's are from central differences of 0.03 Å, which soften the turning of an X–H, so that a free H₂'s or HF's reads up to about 200i cm⁻¹. "}, "known_errors": ["Where 17 saddles from the same search were set against experiments, mostly for small molecules on silicon and metals, r²SCAN+rVV10's energy from the gas was off by 0.38 eV on average (70% of their mean size), and too low in 16. Against seven measured activation energies of eliminations from silanes, halodisilanes and germanes in the gas, r²SCAN+rVV10 with zero-point terms was off by 0.18 eV on average (8%), and missed our mark on the changes between like reactions (0.28 eV off, or about 100% of their mean size). On those molecules ωB97M-V (7%) and CCSD(T) (5%) met our marks. The highest step of one atom's removal didn't predict the measured activation energies of eight whole etches of Si and SiO₂, and missed our mark. Three of those, all by halogens or their atoms, had a stage for which no path to a stable product was found, and the other five were off by 0.8 eV on average (about 80%). These checks, and any counts of repeated searches, are from calculations in our DFT code, another code. The quickest 26 of 28 steps that were searched afresh in both codes had the same sort of outcome, though in one a search found only a part of the path. Their r²SCAN+rVV10 barriers and other energies differed by a mean 0.018 eV (under 2%), and by at most 0.05 eV but for two reaction energies (0.13 and 0.28 eV), whose searches probably found different products. The other 2 weren't compared.", "In a random 44 steps with a whole barrier, a harder search from another seed moved that by a mean 0.04 eV (3%), and lowered no highest saddle by over 0.05 eV, but in two it found only a barrier 0.3 or 0.5 eV (5 or 48%) higher. Of eight with a partial or stray path, it lowered one by 1.05 eV (75% of those barriers' mean). Of 11 with no barrier, it gave a saddle in one. ", "Energies are electronic ones, extrapolated to no smearing, with no zero-point, thermal or entropy terms and no spin–orbit coupling. They hold for this slab and coverage, and the slab's size wasn't varied for this case."], "reacting_bonds": {"mechanism_searched": "The reacting Ge atom gains F, and the H atom from which it parts gains H. The proton goes by way of H₂O, which takes it and gives up one of its own.", "site_and_mechanism": "by a relay", "bonds_to_form": ["Ge49–F81", "O83–H82", "H73–H84"], "bonds_to_break": ["F81–H82", "O83–H84", "Ge49–H73"]}, "outcome": "One saddle was found on the path.", "values": [{"quantity": "barrier", "definition": "The energy of the saddle less that of the path's start.", "eV": {"r²SCAN+rVV10": 1.43, "CCSD(T) on a cluster": 1.91, "HSE06-D3(BJ)": 1.6, "rev-vdW-DF2": 1.27, "RPBE": 1.24, "ωB97M-V on a cluster": 1.77}, "agreement": "The slab's 3 methods with dispersion span 0.33 eV, or 23% of r²SCAN+rVV10's value.", "zero_point_term_to_add_eV": {"r²SCAN+rVV10": -0.1}}, {"quantity": "saddle's energy from the gas", "definition": "The energy of the saddle less that of the reactants apart. It's negative where the saddle lies below the gas's level.", "eV": {"r²SCAN+rVV10": 0.59, "CCSD(T) on a cluster": 1.27, "HSE06-D3(BJ)": 0.88, "rev-vdW-DF2": 0.53, "RPBE": 1.22, "ωB97M-V on a cluster": 1.04}, "agreement": "The slab's 3 methods with dispersion agree on the sign, and span 0.35 eV, or 59% of r²SCAN+rVV10's value. RPBE, without dispersion, has the same sign as r²SCAN+rVV10.", "zero_point_term_to_add_eV": {"r²SCAN+rVV10": 0.06}}, {"quantity": "reverse barrier", "definition": "The energy of the saddle less that of the path's end.", "eV": {"r²SCAN+rVV10": 1.47, "CCSD(T) on a cluster": 1.95, "HSE06-D3(BJ)": 1.57, "rev-vdW-DF2": 1.41, "RPBE": 1.56, "ωB97M-V on a cluster": 1.81}, "agreement": "The slab's 3 methods with dispersion span 0.16 eV, or 11% of r²SCAN+rVV10's value.", "zero_point_term_to_add_eV": {"r²SCAN+rVV10": 0.09}}, {"quantity": "adsorption energy", "definition": "The energy of the path's start less that of the reactants apart. It's negative where the gas binds, before it reacts. Only places near the reacting sites were searched.", "eV": {"r²SCAN+rVV10": -0.85, "CCSD(T) on a cluster": -0.65, "HSE06-D3(BJ)": -0.73, "rev-vdW-DF2": -0.74, "RPBE": -0.02, "ωB97M-V on a cluster": -0.73}, "agreement": "The slab's 3 methods with dispersion agree on the sign, and span 0.12 eV, or 14% of r²SCAN+rVV10's value.", "zero_point_term_to_add_eV": {"r²SCAN+rVV10": 0.16}}, {"quantity": "reaction energy", "definition": "The energy of the products apart less that of the reactants apart. It's negative where the step releases energy. The surface after was relaxed from this path's end, and may not be in its lowest form.", "eV": {"r²SCAN+rVV10": -0.37, "CCSD(T) on a cluster": -0.22, "HSE06-D3(BJ)": -0.21, "rev-vdW-DF2": -0.4, "RPBE": -0.32, "ωB97M-V on a cluster": -0.28}, "agreement": "The slab's 3 methods with dispersion agree on the sign, and span 0.19 eV, or 51% of r²SCAN+rVV10's value. RPBE, without dispersion, has the same sign as r²SCAN+rVV10.", "zero_point_term_to_add_eV": {"r²SCAN+rVV10": -0.12}}, {"quantity": "reaction energy before anything leaves", "definition": "The energy of the path's end less that of the reactants apart.", "eV": {"r²SCAN+rVV10": -0.88, "CCSD(T) on a cluster": -0.68, "HSE06-D3(BJ)": -0.69, "rev-vdW-DF2": -0.88, "RPBE": -0.34, "ωB97M-V on a cluster": -0.77}, "agreement": "The slab's 3 methods with dispersion agree on the sign, and span 0.19 eV, or 22% of r²SCAN+rVV10's value. RPBE, without dispersion, has the same sign as r²SCAN+rVV10.", "zero_point_term_to_add_eV": {"r²SCAN+rVV10": -0.02}}, {"quantity": "desorption energy of what leaves", "definition": "The energy of the products apart less that of the path's end. It includes the surface's relaxation afterwards, and no barrier to it was searched for.", "eV": {"r²SCAN+rVV10": 0.51, "CCSD(T) on a cluster": 0.46, "HSE06-D3(BJ)": 0.48, "rev-vdW-DF2": 0.48, "RPBE": 0.01, "ωB97M-V on a cluster": 0.49}, "agreement": "The slab's 3 methods with dispersion agree on the sign, and span 0.03 eV, or 6% of r²SCAN+rVV10's value.", "zero_point_term_to_add_eV": {"r²SCAN+rVV10": -0.1}}], "rate_constants": {"about": "log₁₀ of rates in s⁻¹ over one saddle at one site, by harmonic transition-state theory. Each takes its method's energies, and r²SCAN+rVV10's quantum vibrations of the atoms that the zero-point terms cover, with those under 50 cm⁻¹ raised to that. The spread is that of the methods with dispersion. It isn't the whole error, since tunnelling, other paths, anharmonic motion and the other atoms' entropy are left out. None is given where a barrier is too low for the theory, or from a molecule that the method binds by under 3kT. They haven't been checked against measurements, and aren't rates of growth or etching.", "tables": [{"of": "From the path's start over the saddle. The molecule can desorb instead, so this doesn't rank gases by how readily they react.", "rates": [{"celsius": 25, "log10_per_second": {"r²SCAN+rVV10": -10.3, "CCSD(T) on a cluster": -18.4, "HSE06-D3(BJ)": -13.2, "rev-vdW-DF2": -7.6, "RPBE": null, "ωB97M-V on a cluster": -16.0}, "spread_in_decades": 10.8}, {"celsius": 250, "log10_per_second": {"r²SCAN+rVV10": -0.7, "CCSD(T) on a cluster": -5.3, "HSE06-D3(BJ)": -2.3, "rev-vdW-DF2": 0.9, "RPBE": null, "ωB97M-V on a cluster": -3.9}, "spread_in_decades": 6.2}, {"celsius": 600, "log10_per_second": {"r²SCAN+rVV10": 4.4, "CCSD(T) on a cluster": 1.7, "HSE06-D3(BJ)": 3.4, "rev-vdW-DF2": 5.3, "RPBE": null, "ωB97M-V on a cluster": 2.5}, "spread_in_decades": 3.6}]}, {"of": "Backwards from the path's end over the saddle. The molecule can desorb instead, so this doesn't rank gases by how readily they react.", "rates": [{"celsius": 25, "log10_per_second": {"r²SCAN+rVV10": -15.8, "CCSD(T) on a cluster": -23.9, "HSE06-D3(BJ)": -17.5, "rev-vdW-DF2": -14.8, "RPBE": null, "ωB97M-V on a cluster": -21.6}, "spread_in_decades": 9.1}, {"celsius": 250, "log10_per_second": {"r²SCAN+rVV10": -5.3, "CCSD(T) on a cluster": -9.9, "HSE06-D3(BJ)": -6.3, "rev-vdW-DF2": -4.8, "RPBE": null, "ωB97M-V on a cluster": -8.6}, "spread_in_decades": 5.1}, {"celsius": 600, "log10_per_second": {"r²SCAN+rVV10": 0.0, "CCSD(T) on a cluster": -2.7, "HSE06-D3(BJ)": -0.5, "rev-vdW-DF2": 0.4, "RPBE": null, "ωB97M-V on a cluster": -1.9}, "spread_in_decades": 3.1}]}]}, "notes": ["A separate search over sites and conformers found no product of this equation alone that lies more than 0.05 eV below this path's."], "states": {"about": "All of these are r²SCAN+rVV10's, unless a key names another method. An atom's number is its place in the cell, and a bonded neighbour is any atom within about 1.3 times the sum of the covalent radii, which at a saddle can be a mere contact. Energies count from the surface before the step, with any arriving gas far away. An imaginary wavenumber is from DFT's curvature along a direction that the optimiser's model gave, so its size is roughly a lower limit. Stiff vibrations are the harmonic ones above 1300 cm⁻¹, of the atoms around the reacting bonds alone. A slab's gap and edges are those of the whole thin slab at its k-points, surface states and underside included, so they aren't the material's own. Those points omit Γ, so they can overstate even the slab's gap, and serve only to compare states. Where a molecule has no bound empty level, its LUMO is a state of its box. The dipole is the whole cell's, and is positive where its positive end is on top. Bader's charges are left out where their basins were doubtful, and on a slab with covalent bonds between like atoms, where their signs can mislead. Hirshfeld's are on another scale, and are usually several times smaller. ", "in_order": [{"state": "the surface before the step", "is": "a minimum", "lengths_Å": {"Ge49–H73": 1.54}, "stiff_vibrations_per_cm": [2051, 2076], "bonded_neighbours_Å": {"Ge49": "H73 1.54, Ge42 2.45, Ge41 2.45, Ge52 2.50", "H73": "Ge49 1.54"}, "hirshfeld_charges_e": {"Ge49": 0.06, "H73": -0.06}, "gap_eV": {"r²SCAN+rVV10": 1.38, "HSE06-D3(BJ)": 1.74}, "band_edges_from_the_vacuum_eV": {"r²SCAN+rVV10": {"highest_filled": -4.92, "lowest_empty": -3.54}, "HSE06-D3(BJ)": {"highest_filled": -5.12, "lowest_empty": -3.38}}, "dipole_e_Å": -0.02}, {"state": "the first arriving gas", "is": "a molecule of HF", "lengths_Å": {"F81–H82": 0.92}, "stiff_vibrations_per_cm": [4055], "bonded_neighbours_Å": {"F81": "H82 0.92", "H82": "F81 0.92"}, "hirshfeld_charges_e": {"F81": -0.22, "H82": 0.22}, "homo_lumo_gap_eV": {"r²SCAN+rVV10": 9.72, "HSE06-D3(BJ)": 10.73}}, {"state": "the second arriving gas", "is": "a molecule of H₂O", "lengths_Å": {"O83–H84": 0.96}, "stiff_vibrations_per_cm": [1629, 3778, 3882], "bonded_neighbours_Å": {"O83": "H84 0.96, H85 0.96", "H84": "O83 0.96"}, "hirshfeld_charges_e": {"O83": -0.31, "H84": 0.15}, "homo_lumo_gap_eV": {"r²SCAN+rVV10": 7.19, "HSE06-D3(BJ)": 7.95}}, {"state": "the path's start", "is": "a minimum", "energy_eV": -0.85, "lengths_Å": {"Ge49–F81": 2.87, "O83–H82": 1.54, "H73–H84": 3.11, "F81–H82": 0.97, "O83–H84": 0.97, "Ge49–H73": 1.54}, "stiff_vibrations_per_cm": [1626, 2064, 2074, 3002, 3641, 3711], "bonded_neighbours_Å": {"Ge49": "H73 1.54, Ge42 2.45, Ge41 2.45, Ge52 2.49", "H73": "Ge49 1.54", "F81": "H82 0.97", "H82": "F81 0.97", "O83": "H85 0.97, H84 0.97", "H84": "O83 0.97"}, "hirshfeld_charges_e": {"Ge49": 0.07, "H73": -0.06, "F81": -0.19, "H82": 0.12, "O83": -0.2, "H84": 0.14}, "gap_eV": {"r²SCAN+rVV10": 1.38, "HSE06-D3(BJ)": 1.74}, "dipole_e_Å": 0.0}, {"state": "the saddle", "is": "a saddle", "energy_eV": 0.59, "lengths_Å": {"Ge49–F81": 2.03, "O83–H82": 1.02, "H73–H84": 0.93, "F81–H82": 1.5, "O83–H84": 1.34, "Ge49–H73": 1.8}, "angles_deg": {"H82–F81–Ge49": 108, "H73–Ge49–F81": 79, "F81–H82–O83": 150, "H84–O83–H82": 86, "O83–H84–H73": 167, "Ge49–H73–H84": 117}, "imaginary_wavenumber_per_cm": 573, "stiff_vibrations_per_cm": [1302, 1482, 1605, 1986, 2053, 2882, 3718], "bonded_neighbours_Å": {"Ge49": "H73 1.80, F81 2.03, Ge41 2.43, Ge42 2.44, Ge52 2.61", "H73": "H84 0.93, Ge49 1.80", "F81": "Ge49 2.03", "H82": "O83 1.02", "O83": "H85 0.97, H82 1.02", "H84": "H73 0.93"}, "hirshfeld_charges_e": {"Ge49": 0.17, "H73": -0.06, "F81": -0.25, "H82": 0.12, "O83": -0.18, "H84": 0.06}, "gap_eV": {"r²SCAN+rVV10": 1.38, "HSE06-D3(BJ)": 1.74}, "dipole_e_Å": 0.01}, {"state": "the path's end", "is": "a minimum", "energy_eV": -0.88, "lengths_Å": {"Ge49–F81": 1.8, "O83–H82": 0.97, "H73–H84": 0.75, "F81–H82": 1.86, "O83–H84": 3.86, "Ge49–H73": 4.02}, "stiff_vibrations_per_cm": [1635, 2091, 3628, 3817, 4344], "bonded_neighbours_Å": {"Ge49": "F81 1.80, Ge41 2.45, Ge42 2.45, Ge52 2.51", "H73": "H84 0.75", "F81": "Ge49 1.80", "H82": "O83 0.97", "O83": "H85 0.96, H82 0.97", "H84": "H73 0.75"}, "hirshfeld_charges_e": {"Ge49": 0.18, "H73": -0.01, "F81": -0.22, "H82": 0.11, "O83": -0.28, "H84": -0.01}, "gap_eV": {"r²SCAN+rVV10": 1.39, "HSE06-D3(BJ)": 1.75}, "dipole_e_Å": -0.06}, {"state": "the surface after the step", "is": "a minimum", "lengths_Å": {"Ge49–F81": 1.77}, "stiff_vibrations_per_cm": [2089], "bonded_neighbours_Å": {"Ge49": "F81 1.77, Ge42 2.45, Ge41 2.45, Ge52 2.51", "F81": "Ge49 1.77"}, "hirshfeld_charges_e": {"Ge49": 0.18, "F81": -0.26}, "gap_eV": {"r²SCAN+rVV10": 1.39, "HSE06-D3(BJ)": 1.75}, "band_edges_from_the_vacuum_eV": {"r²SCAN+rVV10": {"highest_filled": -5.22, "lowest_empty": -3.83}, "HSE06-D3(BJ)": {"highest_filled": -5.41, "lowest_empty": -3.66}}, "dipole_e_Å": -0.24}, {"state": "the first leaving gas", "is": "a molecule of H₂", "lengths_Å": {"H73–H84": 0.74}, "stiff_vibrations_per_cm": [4377], "bonded_neighbours_Å": {"H73": "H84 0.74", "H84": "H73 0.74"}, "hirshfeld_charges_e": {"H73": 0.0, "H84": 0.0}, "homo_lumo_gap_eV": {"r²SCAN+rVV10": 10.87, "HSE06-D3(BJ)": 11.46}}, {"state": "the second leaving gas", "is": "a molecule of H₂O", "lengths_Å": {"O83–H82": 0.96}, "stiff_vibrations_per_cm": [1634, 3780, 3884], "bonded_neighbours_Å": {"H82": "O83 0.96", "O83": "H82 0.96, H85 0.96"}, "hirshfeld_charges_e": {"H82": 0.15, "O83": -0.31}, "homo_lumo_gap_eV": {"r²SCAN+rVV10": 7.19, "HSE06-D3(BJ)": 7.96}}]}, "structures": {"about": "Positions in Å of the reacting groups and the atoms that hold them, with the vacuum along +z. The minima and saddles are r²SCAN+rVV10's. The slab is periodic in its plane, so two bonded atoms may be printed a cell apart.", "the path's start": "Ge41 4.36 4.16 14.03; Ge42 7.15 6.97 14.05; Ge49 6.24 5.07 15.30; Ge52 7.99 3.31 15.26; H73 5.93 5.35 16.78; F81 4.26 7.08 15.82; H82 3.68 6.51 16.35; O83 2.75 5.57 17.14; H84 2.91 4.63 16.97; H85 1.81 5.71 16.96", "the saddle": "Ge41 4.29 4.12 13.96; Ge42 7.18 7.04 14.00; Ge49 6.04 5.25 15.21; Ge52 7.90 3.42 15.29; H73 5.95 4.86 16.96; F81 4.73 6.66 15.83; H82 4.00 6.13 17.03; O83 3.95 5.49 17.81; H84 5.14 5.02 17.39; H85 3.30 4.81 17.58", "the path's end": "Ge41 4.28 4.15 14.03; Ge42 7.17 7.03 14.01; Ge49 6.21 5.10 15.19; Ge52 7.98 3.33 15.29; H73 5.49 2.58 18.24; F81 5.73 5.57 16.86; H82 3.88 5.70 16.89; O83 2.96 5.64 16.58; H84 5.63 3.30 18.10; H85 2.45 6.16 17.20"}, "run_times": ["search for the step's paths with the learned potential PET-MAD and D3(BJ) (85 atoms): 1,167 s on 16 vCPUs (AMD EPYC).", "starts for a second search with the learned potential PET-MAD and D3(BJ) (85 atoms): 187 s on 8 vCPUs (Intel Xeon).", "searches for saddles and their ends with a learned potential, and not DFT (85 atoms): 36 s on one shared H100.", "single points on a second search's paths with the learned potential PET-MAD and D3(BJ) (85 atoms): 49 s on 4 vCPUs (AMD EPYC).", "search for the lowest product with the learned potential PET-MAD and D3(BJ), 2 runs (82 to 85 atoms): 83 to 109 s each on 16 vCPUs (AMD EPYC).", "first guesses at the step's saddles with the learned potential PET-MAD and D3(BJ) (82 atoms): 151 s on 16 vCPUs (Intel Xeon).", "relaxations with a learned potential, and not DFT (80 atoms): 15 s on one shared H100.", "checks of the proposed structures with the learned potential PET-MAD and D3(BJ) (82 atoms): 28 s on 8 vCPUs (AMD EPYC).", "single points of a molecule or a capped cluster in HSE06-D3(BJ), ωB97M-V, r²SCAN+rVV10, in a triple-zeta basis, in PySCF, 9 runs (2 to 19 atoms): 4 to 184 s each on 8 vCPUs (AMD EPYC).", "CCSD(T) of a molecule or a capped cluster in a triple-zeta basis, with MP2 in a quadruple-zeta one, in PySCF, 5 runs (14 to 19 atoms): 380 to 1,569 s each on 16 vCPUs (Intel Xeon).", "CCSD(T) of a molecule or a capped cluster in a triple-zeta basis, with MP2 in a quadruple-zeta one, in PySCF, 4 runs (2 to 3 atoms): 4 to 10 s each on 8 vCPUs (AMD EPYC)."]}